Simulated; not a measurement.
{"series": "The residual resistivity of W2N (fcc metal with ordered N in half of its octahedral holes) with Cl on sites of N", "what_changes": "their number", "about": "These values are gathered from the members' own records, and the series may have further members that aren't given here. A pair of members is compared in the methods that have both. The methods disagree on it if two put it in opposite orders, each by more than any stated margin, and it's otherwise too close to tell if one is within that margin. Signs are counted likewise. A percentage is null where the mean size is within the margin. Agreement between methods doesn't show that they're right.", "quantities": [{"quantity": "the residual resistivity, in µΩ·cm", "methods_and_checks": ["The Kubo–Greenwood formula on plane-wave DFT in VASP, with our own extrapolation from an added scattering rate η to none, in three random supercells of about 200 sites, with their atoms at rest after relaxations by a learned potential and then PBEsol. The cells' scatter leaves a value unsure by several per cent or more, in all the methods alike, so close members' order is unsure. We didn't calculate whether a crystal would hold so much disorder. We compared about 680 of our results with about 3 defects for each 100 sites, in PBEsol, with the dilute limit by another method and program, which they needn't match exactly. In hosts with ample carriers, about 530 defects with no spin gave a median of 0.99 times that limit, with four fifths between 0.78 and 1.22 times, and all between 0.3 and 2.5. Another 70 weak scatterers, whose limit is under 5 µΩ·cm, gave 0.8 to 2.3 times, and 34 that were run with spin 0.2 to 1.9. In semimetals and other hosts with few carriers, 46 gave 0.1 to 3.3 times. That leaves out the cases that we call unresolved and ten whose guests lay in another place, and no larger amount was compared. The functionals share these errors, so their spread is no bound on them. This method narrowly passed its lab check on crystals. r²SCAN (or PBEsol, for three with moments) was off by a factor of 1.32 on average, where our limit for passing is 1.35, against the measured residual resistivities of 21 crystals with 2 to 26% of vacancies or solutes. It gave 0.6 to 1.3 times the measured value, but 3.5 times for one nitride whose perfect crystal is unstable. It put in the right order all ten pairs that differ only in amount, and whose measured values differ by over 20%. None had interstitials or exchanged atoms, and none was of NiAl, TiN, Ru, Mo, Rh or Ir."], "members": [{"member": "3.1 for each 100 of all its sites, which is 9% of its N sites", "note": "In our other runs this crystal has imaginary harmonic phonons in PBEsol, though those hadn't converged with their meshes, and the perfect supercell's atoms moved little here. A cell changed its shape by 3%, which a film's surroundings might not allow.", "r²SCAN": 92.6, "PBEsol": 88.5, "LDA": 87.8}, {"member": "6.2 for each 100 of all its sites, which is 19% of its N sites", "note": "In our other runs this crystal has imaginary harmonic phonons in PBEsol, though those hadn't converged with their meshes, and the perfect supercell's atoms moved little here. In the relaxation up to 11% of a cell's atoms on sites moved by over 0.6 Å, so the lattice has partly rebuilt itself, and the name says only how it began. A cell changed its shape by 6%, which a film's surroundings might not allow. A relaxation stopped early, with forces of up to 0.50 eV/Å and pressures of up to 0.1 GPa.", "r²SCAN": 150.0, "PBEsol": 142.0, "LDA": 141.0}, {"member": "12.0 for each 100 of all its sites, which is 36% of its N sites", "note": "In our other runs this crystal has imaginary harmonic phonons in PBEsol, though those hadn't converged with their meshes, and the perfect supercell's atoms moved little here. In the relaxation up to 60% of a cell's atoms on sites moved by over 0.6 Å, so the lattice has partly rebuilt itself, and the name says only how it began. A cell changed its shape by 12%, which a film's surroundings might not allow. A relaxation stopped early, with forces of up to 0.42 eV/Å and pressures of up to 0.0 GPa.", "r²SCAN": 202.0, "PBEsol": 187.0, "LDA": 184.0}], "agreement": {"margin": 2.0, "all methods": {"on_each_member's_sign": {"agree": 3, "disagree": 0}, "on_each_pair's_order": {"agree": 3, "disagree": 0}}, "PBEsol against r²SCAN": {"on_each_member's_sign": {"agree": 3, "disagree": 0}, "on_each_pair's_order": {"agree": 3, "disagree": 0}, "mean_difference": -9.03, "mean_absolute_difference_as_percent_of_the_mean_size": 6.1, "mean_absolute_difference_in_changes_between_members_as_percent_of_their_mean_size": 10.0}, "LDA against r²SCAN": {"on_each_member's_sign": {"agree": 3, "disagree": 0}, "on_each_pair's_order": {"agree": 3, "disagree": 0}, "mean_difference": -10.6, "mean_absolute_difference_as_percent_of_the_mean_size": 7.2, "mean_absolute_difference_in_changes_between_members_as_percent_of_their_mean_size": 12.1}}}]}